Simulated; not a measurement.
{"formula": "FePdTeO6", "space_group": "P4_2nm", "property": "refractive index and optical absorption", "method": {"name": "r²SCAN+U by independent particles, moved to HSE06's gap, without excitons, local fields, phonons or spin–orbit coupling", "program": "dft", "known_error": "We have no test on magnets, and in our tests on 54 other crystals with direct gaps over 1.2 eV, it missed the refractive index measured below the gap by 3% on average."}, "notes": ["Spin–orbit coupling, which is left out, may change the gap and this spectrum.", "The onsets share the error of HSE06's gap. In our tests on 44 magnetic insulators of 3d metals, HSE06 missed the measured gap, mostly an edge of absorption, by 0.7 eV on average, and was usually too wide.", "Coordinates of k are in the reciprocal axes of the conventional cell.", "The remaining notes are on the crystal's structure and ground state.", "r²SCAN+U can choose the wrong magnetic order, or give one to a crystal that really has none."], "caution": "Some of these results are doubtful; see the notes after them.", "structure": {"cell": {"a": 4.65, "c": 9.289}, "sites": [["Fe", "2a", 0, 0, 0], ["Pd", "2a", 0, 0, 0.331], ["Te", "2a", 0, 0, 0.6654], ["O", "4c", 0.1872, 0.1872, 0.8271], ["O", "4c", 0.1944, 0.1944, 0.508], ["O", "4c", 0.2044, 0.2044, 0.1592]], "relaxed_in": "r²SCAN+U (U = 2.5 eV on Fe)", "starting_structure": "a calculated one from the Alexandria database"}, "values": {"refractive_index_at_long_wavelengths": 2.83, "electronic_permittivity": 8.04, "refractive_index_at_589_nm": 1.82, "refractive_index_at_589_nm_by_polarisation": {"across c": 1.38, "along c": 2.71}, "birefringence_at_long_wavelengths": 0.136, "birefringence_at_589_nm": 1.428, "abbe_number": null, "onset_of_direct_absorption_at_1_per_μm_eV": 1.41, "onset_above_band_gap_eV": 0.09, "onset_of_direct_absorption_at_10_per_μm_eV": 1.48, "direct_absorption_at_589_nm_per_μm": 50, "efficiency_of_an_ideal_solar_cell_0.5_μm_thick_by_direct_absorption_percent": 30.6}, "ground_state": {"method": "r²SCAN+U", "program": "dft", "energy_above_hull_meV_per_atom": 25, "magnetic_order": "ferrimagnetic"}, "notes_on_the_results": {"notes": ["Every transition is moved up by 1.17 eV, which makes the least direct gap 1.41 eV, as in HSE06. The band gap in HSE06 is 1.32 eV, and without phonons nothing is absorbed between the two.", "The transition across r²SCAN+U's least direct gap, at a point near k = (0.24, 0.23, 0.47), is weak: its Kane energy 2|p|²/m is 0.03 eV, as a mean over polarisations (0.01 across c and 0.07 along c). The first transition at that point whose mean Kane energy is 1 eV or more lies 2.87 eV higher. But absorption is strong just above that gap, so the transition across the least direct gap doesn't describe the edge.", "The polarisations' onsets lie close together: their spread, from where one reaches 1 per μm to where all do, is 0.02 eV.", "Up to 8 eV, the mean ε₂, smoothed by 0.1 eV, has peaks of 12 at 2.0 eV, 7.2 at 3.8 eV and 6.4 at 5.3 eV.", "Light of 589 nm lies above the direct gap, so the index there is the real part of a complex one, which we haven't tested and which can change fast with the wavelength. The mean index doesn't rise from 656 nm to 486, where it is 4.03 and 2.36, so it has no Abbe number.", "The mean indices, the absorption, its onsets and the efficiency are from n and k averaged over the three principal polarisations, whose permittivities are the eigenvalues of the complex tensor. The electronic permittivity is the mean of those eigenvalues in the static limit, and so needn't be the mean index squared. At 589 nm the three polarisations have indices of 1.28, 1.48 and 2.71, and coefficients 4πk/λ of 68, 76 and 5.8 per μm. The calculated state has less symmetry than the space group, so the principal polarisations aren't those that the space group singles out, and this spectrum is that of one domain. A figure across c is from ε averaged over that plane. Where the polarisations differ much, a real film or powder can be far from their mean, depending on its grains' size and orientation. For the first polarisation, ε₁ is negative, and a flat face would reflect 67% of the light, so the coefficient says how fast light dies away inside the crystal, and not how much of a beam is absorbed. Strong transitions at lower photon energies push at least one polarisation's ε₁ near or below zero there. Local fields and those transitions' lifetimes would move and weaken that resonance, so the values at this wavelength are only rough.", "Sunlight (AM1.5G) offers 35.4 mA/cm² above the band gap of 1.32 eV, of which a film 500 nm thick on a mirror, with no reflection at its front, absorbs 32.5 by direct transitions. With only the radiative loss of a perfect absorber with that gap, a film's efficiency would be 30.6%. That is as uncertain as the absorption near the edge.", "The shift exceeds the gap that it corrects, so the strength of the absorption near the edge is uncertain. Where that absorption is strong, the index is uncertain too, even at long wavelengths. In a magnet one shift for all transitions is crude, and those within an ion's own shell, which colour many such crystals, are missing. Its magnetic order, with its orbitals, has less symmetry than the given structure, and so adds to any difference between polarisations. Domains, or warmth, would average that part out. If p, d or f levels of Te form a band edge, spin–orbit coupling mixes them, which can brighten a weak or forbidden transition, though not one that parity forbids.", "The order of its spins splits polarisations that the given structure makes alike, so the spread of the onsets is unsure, and the birefringence may owe something to that order.", "HSE06 can hold up moments and open a false gap in a compound of a 4d or 5d metal that is really a metal, as many ruthenates and molybdates are.", "The remaining notes are on the crystal's structure and ground state.", "A distortion to a lower symmetry strains the crystal by up to 1.3% and shifts atoms by up to 0.08 Å, which is averaged out in the structure that is given.", "The crystal has moments on Pd, which has no U, and in our tests on such compounds so narrow a gap in r²SCAN+U was typically a seventh of HSE06's."]}, "run_times": {"this_property": ["HSE06 single point with band energies (18 atoms, 50 k-points, bands at 10 k-points, spin-polarised): 2.0 min on 16 vCPUs (AMD EPYC).", "r²SCAN+U single point with independent-particle optics (18 atoms, 180 k-points, 90-point k-mesh for the optics, 158 bands, k·p interpolation between the k-points, spin-polarised): 84 s on 16 vCPUs (AMD EPYC).", "r²SCAN+U single point with independent-particle optics (18 atoms, 180 k-points, 1 k-point for the optics, 41 empty bands, spin-polarised): 77 s on 16 vCPUs (AMD EPYC).", "Together these used 75 vCPU-minutes."]}}